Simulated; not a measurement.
{"formula": "KTlV2Br8", "space_group": "R-3", "property": "refractive index and optical absorption", "method": {"name": "r²SCAN+U+rVV10 by independent particles, moved to HSE06's gap, without excitons, local fields, phonons or spin–orbit coupling", "program": "dft", "known_error": "We have no test on magnets, and in our tests on 54 other crystals with direct gaps over 1.2 eV, it missed the refractive index measured below the gap by 3% on average."}, "notes": ["In a magnet one shift for all transitions is crude, and those within an ion's own shell, which colour many such crystals, are missing. If p, d or f levels of Tl form a band edge, spin–orbit coupling mixes them, which can brighten a weak or forbidden transition, though not one that parity forbids.", "The onsets share the error of HSE06's gap. In our tests on 44 magnetic insulators of 3d metals, HSE06 missed the measured gap, mostly an edge of absorption, by 0.7 eV on average, and was usually too wide.", "Coordinates of k are in the reciprocal axes of the conventional cell.", "The remaining notes are on the crystal's structure and ground state.", "In our tests on five chlorides and bromides, the gap in r²SCAN with a U was up to 1.5 eV too narrow.", "r²SCAN+U+rVV10 can choose the wrong magnetic order, or give one to a crystal that really has none."], "caution": "The crystal's structure or ground state is in some doubt; see the notes after the results.", "structure": {"cell": {"a": 7.066, "c": 28.214}, "sites": [["K", "3a", 0, 0, 0], ["Tl", "3b", 0, 0, 0.5], ["V", "6c", 0, 0, 0.242], ["Br", "6c", 0, 0, 0.1583], ["Br", "18f", 0.0132, 0.3964, 0.0643]], "relaxed_in": "r²SCAN+U+rVV10 (U = 1 eV on V)", "starting_structure": "a calculated one from the Alexandria database"}, "values": {"refractive_index_at_long_wavelengths": 1.86, "electronic_permittivity": 3.48, "refractive_index_at_589_nm": 1.93, "refractive_index_at_589_nm_by_polarisation": {"across c": 1.92, "along c": 1.94}, "birefringence_at_long_wavelengths": 0.015, "birefringence_at_589_nm": 0.014, "abbe_number": 16, "onset_of_direct_absorption_at_1_per_μm_eV": 3.3, "onset_above_band_gap_eV": 0.0, "onset_of_direct_absorption_at_10_per_μm_eV": 3.36, "direct_absorption_at_589_nm_per_μm": 0, "efficiency_of_an_ideal_solar_cell_0.5_μm_thick_by_direct_absorption_percent": 1.6}, "ground_state": {"method": "r²SCAN+U+rVV10", "program": "dft", "energy_above_hull_meV_per_atom": 91, "magnetic_order": "antiferromagnetic", "kind_of_order_is_decided_in_this_method": false}, "notes_on_the_results": {"notes": ["Every transition is moved up by 1.15 eV, which makes the least direct gap 3.30 eV, as in HSE06. That is also its band gap.", "The transition across r²SCAN+U+rVV10's least direct gap, at the zone-boundary point k = (0.5, 0, 0.5), is weak: its Kane energy 2|p|²/m is 0.07 eV, as a mean over polarisations (0.06 across c and 0.09 along c). No transition at that point up to 3.0 eV higher has a mean Kane energy of 1 eV. But absorption is strong just above that gap, so the transition across the least direct gap doesn't describe the edge.", "Up to 10 eV, the mean ε₂, smoothed by 0.1 eV, has 5 peaks, of which the lowest in energy and the most prominent are 1.6 at 3.5 eV, 4.2 at 6.3 eV, 6.0 at 7.1 eV and 3.5 at 7.9 eV.", "The remaining notes are on the crystal's structure and ground state.", "The magnetic order is undecided, since the lowest states are too close to rank with confidence.", "The gap depends on the order: in r²SCAN+U+rVV10 and on the same k-points, another state, with a net moment of 4.0 μB per formula unit, has a gap that is 0.13 eV narrower."]}, "run_times": {"this_property": ["HSE06 single point with band energies (12 atoms, 25 k-points, bands at 3 k-points, spin-polarised): 68 s on 16 vCPUs (Intel Xeon).", "r²SCAN+U+rVV10 single point with independent-particle optics (12 atoms, 108 k-points, 132 bands, k·p interpolation between the k-points, spin-polarised): 2.1 min on 16 vCPUs (Intel Xeon).", "r²SCAN+U+rVV10 single point with independent-particle optics (12 atoms, 108 k-points, 1 k-point for the optics, 35 empty bands, spin-polarised): 72 s on 16 vCPUs (Intel Xeon).", "Together these used 71 vCPU-minutes."]}}